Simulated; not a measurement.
{"what": "The least recoil energy that knocks SH off a surface, as in sputtering and in the ion step of plasma atomic layer etching", "surface": "a monolayer of MoS₂, then modified (added H: 12 in the cell, or 8.6 per nm²)", "kick": "It's given to the group SH, led by its S, along the outward normal.", "series": "Other records change the material, its ending, the modifier, its coverage, the kicked atoms or the angle.", "method": "Born–Oppenheimer molecular dynamics in plane-wave PAW DFT, with r²SCAN in VASP, a cutoff of 400 eV and no dipole correction. It has Γ alone, Gaussian smearing of 0.08 eV, whose free energy it follows, and the PAW files H, Mo and S.", "search": "The kicked atoms are given one common velocity, and the rest start still, at 0 K. Velocity Verlet moves them on VASP's forces, with no thermostat and a time step that keeps each move under about 0.1 Å. As bonds stretch, the electrons are solved again from spin-polarised starts, and a lower state is taken. A trial near the threshold then goes back to about where that state became the lower. The energy that it still gains is added to the outward motion of the kicked atoms and their ligands. A trial ends once the leading atom has turned back, or has come clear, with whatever it carries, by 2.5 Å more than the covalent radii's sum and at least 4 Å, or by 0.8 Å less once it's over the whole slab and pulled by under 0.2 eV/Å. One that does neither in 1.6 ps or 700 steps, or that nears the slab's next image, counts as not leaving. One that is clear counts as leaving if it has energy to spare. That is its kinetic energy along the normal, less the binding that remains and the numerical drift of the total energy, of which a hot molecule, or one with atoms that weren't kicked, is charged only its rise's share. The binding comes from the slab and the fragment calculated apart, each neutral and as it stands. Kicks are tried until one that takes it off and one that doesn't lie within 6%. That assumes that a stronger kick never does less, which can fail where the atom runs into others or can take them with it. Where that seemed likely, a weaker kick was tried too.", "limits": "This is one site and one direction, and counts only the first flight. What leaves is taken to be neutral, and the electrons stay in their lowest state that was found. Their total spin is free to change, which a real flight may be too quick for, and would then cost more. There are no vibrations, which would spread the threshold, and no spin–orbit coupling, which would lower it for a heavy open-shell atom. It isn't the ion energy at which sputtering begins, since an ion passes on only part of its energy, and that has to be turned outwards.", "check_against_measurements": "Three thresholds in r²SCAN were checked against electron-beam damage. A threshold's largest part is the energy to free an atom, which was checked by 24 elements' cohesive energies, without zero-point or spin–orbit terms. In r²SCAN those are a mean of 0.36 eV (6%) off, and the differences between elements 0.51 eV (25%), of which 94% have the right sign. The three thresholds meet the marks that were set beforehand, and those differences miss theirs, of 20%. Neither check has a surface of this sort, so it's unchecked.", "slab": "Mo₁₆H₁₂S₃₂, over 140 Å². The sheet has the bulk crystal's lattice, and hangs free. The modified layer is the lowest, in r²SCAN+rVV10 in our DFT code, of those that learned potentials proposed after 21,226 trial structures. A plasma leaves a layer that is less ordered, and often thicker. Its lattice is r²SCAN+rVV10's, from our DFT code. Its free atoms were relaxed in r²SCAN in VASP, to a largest force of 0.03 eV/Å.", "the_kicked_atoms": {"about": "In r²SCAN, before the kick. Bonds are judged by distance, up to 1.25 times the covalent radii's sum, but none is counted between a compound's cations, and only one for an H on a non-metal. Bader's charges scatter by about 0.1 e between like atoms.", "kicked_mass_Da": 33.1, "depth_of_the_S_under_the_highest_atom_Å": 0.64, "bonds_to_the_rest_Å": {"S–Mo": [2.6]}, "bonds_within_the_group_Å": {"S–H": [1.35]}, "Bader_charges_e": {"the_kicked_S": -0.31, "the_whole_group": -0.32, "mean_of_the_atoms_that_hold_it": {"Mo": 1.15}}, "the_slab's_gap_on_these_k_points_eV": 0.41}, "trials_in_r²SCAN": [{"kick_eV": 0.3589, "outcome": "the S turned back", "after_fs": 104, "steps_calculated": 48, "highest_rise_of_the_group's_centre_Å": 0.54, "drift_of_the_total_energy_%_of_the_kick": -9.0}, {"kick_eV": 0.4214, "outcome": "the S turned back", "after_fs": 119, "steps_calculated": 55, "highest_rise_of_the_group's_centre_Å": 0.62, "drift_of_the_total_energy_%_of_the_kick": -9.0}, {"kick_eV": 0.4566, "outcome": "H₂S leaves", "after_fs": 460, "steps_calculated": 333, "highest_rise_of_the_group's_centre_Å": 3.81, "binding_that_remains_eV": 0.01, "spare_eV": 0.14, "drift_of_the_total_energy_%_of_the_kick": 77.0}, {"kick_eV": 0.4948, "outcome": "H₂S leaves", "after_fs": 489, "steps_calculated": 392, "highest_rise_of_the_group's_centre_Å": 4.32, "binding_that_remains_eV": 0.01, "spare_eV": 0.11, "drift_of_the_total_energy_%_of_the_kick": 84.9}, {"kick_eV": 0.6823, "outcome": "H₂S leaves", "after_fs": 339, "steps_calculated": 283, "highest_rise_of_the_group's_centre_Å": 3.51, "binding_that_remains_eV": 0.04, "spare_eV": 0.07, "drift_of_the_total_energy_%_of_the_kick": 42.3}, {"kick_eV": 0.8452, "outcome": "H₂S leaves", "after_fs": 335, "steps_calculated": 302, "highest_rise_of_the_group's_centre_Å": 3.86, "binding_that_remains_eV": 0.02, "spare_eV": 0.1, "drift_of_the_total_energy_%_of_the_kick": 32.0}, {"kick_eV": 0.9407, "outcome": "H₂S leaves", "after_fs": 339, "steps_calculated": 319, "highest_rise_of_the_group's_centre_Å": 4.13, "binding_that_remains_eV": 0.01, "spare_eV": 0.12, "drift_of_the_total_energy_%_of_the_kick": 35.9}, {"kick_eV": 0.9924, "outcome": "H₂S leaves", "after_fs": 321, "steps_calculated": 302, "highest_rise_of_the_group's_centre_Å": 4.08, "binding_that_remains_eV": 0.0, "spare_eV": 0.15, "drift_of_the_total_energy_%_of_the_kick": 27.5}, {"kick_eV": 1.047, "outcome": "H₂S leaves", "after_fs": 239, "steps_calculated": 207, "highest_rise_of_the_group's_centre_Å": 3.33, "binding_that_remains_eV": 0.04, "spare_eV": 0.15, "drift_of_the_total_energy_%_of_the_kick": 19.5}, {"kick_eV": 1.745, "outcome": "H₂S leaves", "after_fs": 170, "steps_calculated": 149, "highest_rise_of_the_group's_centre_Å": 3.4, "kinetic_energy_along_the_normal_eV": 0.44, "binding_that_remains_eV": 0.04, "spare_eV": 0.37, "drift_of_the_total_energy_%_of_the_kick": 7.2}, {"kick_eV": 1.993, "outcome": "H₂S leaves", "after_fs": 162, "steps_calculated": 141, "highest_rise_of_the_group's_centre_Å": 3.46, "kinetic_energy_along_the_normal_eV": 0.46, "binding_that_remains_eV": 0.04, "spare_eV": 0.39, "drift_of_the_total_energy_%_of_the_kick": 6.5}, {"kick_eV": 3.096, "outcome": "SH leaves", "after_fs": 97, "steps_calculated": 46, "highest_rise_of_the_group's_centre_Å": 3.25, "kinetic_energy_along_the_normal_eV": 1.33, "binding_that_remains_eV": 0.15, "spare_eV": 1.15, "gained_by_changes_of_spin_state_eV": 0.03, "drift_of_the_total_energy_%_of_the_kick": 0.8}], "the_slowest_flight_that_left": {"about": "In r²SCAN, after the kick of 0.4566 eV. The rise, the kinetic energy and the pull are along the normal, for the centre of mass of the kicked atoms with any ligands that hung on them, less any that have broken away. Their moment is that within the PAW spheres, which hold only part of it.", "columns": ["fs", "rise_Å", "kinetic_energy_eV", "the_cell's_potential_energy_eV", "pull_back_eV_per_Å", "moment_μB"], "rows": [[40.39, 0.52, 0.11, 0.3, 0.82, 0.0], [218.4, 1.01, -0.23, -0.06, 0.0], [262.47, 1.51, 0.25, -0.41, -0.28, 0.0], [303.41, 2.01, 0.27, -0.15, 0.45, 0.0], [342.03, 2.51, 0.25, -0.32, 1.79, 0.0], [384.76, 3.01, -0.37, -3.93, 0.0], [429.69, 3.5, -0.25, 2.2, 0.0]], "as_H₂S_comes_clear": {"angle_from_the_normal_deg": 27, "kinetic_energy_of_its_sideways_motion_eV": 0.05, "kinetic_energy_of_its_rotation_and_vibration_eV": 0.45, "kinetic_energy_of_the_slab_eV": 0.62, "largest_move_of_an_atom_of_the_slab_Å": 2.41}}, "tests_of_the_method": {"The frozen removal energy in r²SCAN on a shifted 2×2 mesh": {"eV": 2.11, "difference_eV": 0.12, "difference_%": 5.9}}, "structure": {"about": "In Å, with atoms counted from 0.", "cell": [[12.693, 0.0, 0.0], [-6.346, 10.992, 0.0], [0.0, 0.0, 19.0]], "symbols": ["S", "S", "S", "S", "S", "S", "S", "S", "S", "S", "S", "S", "S", "S", "S", "S", "Mo", "Mo", "Mo", "Mo", "S", "S", "S", "S", "H", "Mo", "Mo", "Mo", "Mo", "S", "S", "S", "S", "H", "H", "Mo", "Mo", "Mo", "Mo", "S", "S", "S", "S", "Mo", "Mo", "Mo", "Mo", "S", "S", "S", "S", "H", "H", "H", "H", "H", "H", "H", "H", "H"], "positions": [[1.575, 0.912, 1.854], [0.013, 3.655, 1.914], [-1.61, 6.439, 2.039], [-3.05, 9.163, 2.139], [4.823, 0.848, 2.097], [3.241, 3.643, 1.91], [1.571, 6.422, 1.926], [-0.09, 9.209, 2.107], [7.824, 0.97, 2.083], [6.44, 3.635, 2.098], [4.725, 6.436, 1.855], [3.115, 9.182, 1.921], [11.07, 0.935, 1.912], [9.458, 3.704, 2.071], [8.002, 6.308, 2.103], [6.353, 9.162, 1.884], [0.013, 1.812, 3.465], [-1.524, 4.555, 3.524], [-3.161, 7.29, 3.723], [-4.747, 10.159, 3.457], [1.576, 0.911, 5.082], [0.089, 3.623, 5.037], [-1.465, 6.305, 5.117], [-1.845, 10.493, 6.403], [-3.326, 9.95, 4.562], [1.626, 4.564, 3.451], [0.032, 7.289, 3.553], [-1.657, 10.159, 3.804], [-3.223, 12.73, 3.445], [3.253, 3.629, 4.954], [1.649, 6.352, 5.057], [0.104, 9.075, 5.119], [-0.79, 13.338, 6.372], [0.04, 14.47, 6.54], [-1.811, 11.985, 4.45], [3.169, 7.338, 3.475], [1.594, 10.07, 3.553], [-0.108, 12.881, 3.736], [-1.519, 15.69, 3.455], [4.719, 6.468, 5.104], [3.212, 9.155, 5.052], [1.637, 11.884, 5.103], [1.283, 15.926, 6.386], [4.74, 10.081, 3.446], [3.189, 12.805, 3.536], [1.522, 15.592, 3.814], [-0.086, 18.273, 3.429], [6.3, 9.173, 5.006], [4.8, 11.869, 5.041], [3.315, 14.568, 5.109], [2.569, 18.951, 6.158], [3.52, 20.05, 6.476], [0.093, 12.566, 7.028], [-6.214, 5.6, 4.253], [0.232, 16.767, 6.522], [-0.011, 14.637, 4.439], [-2.949, 11.256, 6.574], [-4.736, 8.195, 3.881], [-4.273, 6.236, 4.602], [3.187, 18.035, 6.92]], "held_atoms": [], "kicked_atoms": [42, 54], "direction_of_the_kick": [0, 0, 1], "moves_of_over_0.2_Å_by_the_end_of_the_trial_at_0.4566_eV": {"S 3": [-0.08, -0.11, -0.18], "S 4": [-0.08, 0.03, -0.19], "S 9": [-0.16, 0.03, 0.22], "S 10": [-0.02, -0.12, 0.25], "S 20": [0.1, -0.19, 0.08], "S 23": [0.23, 1.08, 2.15], "H 24": [0.22, -0.1, -0.15], "Mo 27": [0.08, -0.08, -0.35], "S 29": [-0.2, -0.19, 0.15], "S 31": [-0.2, 0.13, -0.03], "S 32": [0.46, 0.81, -0.7], "H 33": [1.28, 2.38, 3.19], "H 34": [0.3, -0.24, 0.05], "Mo 37": [0.01, -0.21, -0.12], "Mo 38": [-0.2, -0.18, 0.3], "S 42": [-1.0, 1.54, 3.83], "Mo 45": [0.26, 0.05, -0.2], "S 50": [0.38, 0.19, -0.13], "H 51": [0.54, 1.54, 1.48], "H 52": [-1.32, 0.77, -0.73], "H 53": [0.51, 0.18, 0.4], "H 54": [0.6, 1.82, 3.24], "H 55": [0.85, 0.9, 0.58], "H 56": [0.22, 1.04, 2.11], "H 58": [0.36, -0.21, 0.09]}}, "run_times": ["r²SCAN relaxation in VASP (60 atoms): 829 s on 16 vCPUs (AMD EPYC).", "single point in VASP (r²SCAN), 14 runs (57 to 60 atoms): 117 to 874 s each on 16 vCPUs (AMD EPYC, Intel Xeon).", "single points of a free atom or molecule in VASP, in several spin states (r²SCAN), 11 runs (2 to 3 atoms): 33 to 57 s each on 16 vCPUs (AMD EPYC, Intel Xeon).", "a leg of a r²SCAN trajectory in VASP, 32 runs (60 atoms): 1,187 to 4,957 s each on 16 vCPUs (AMD EPYC, Intel Xeon).", "single points in VASP (r²SCAN, r²SCAN+rVV10, PBEsol, RPBE), 2 runs (58 to 60 atoms): 124 to 385 s each on 16 vCPUs (AMD EPYC, Intel Xeon).", "single points of a free atom or molecule in VASP, in several spin states (r²SCAN, r²SCAN+rVV10, PBEsol, RPBE) (2 atoms): 82 s on 16 vCPUs (AMD EPYC).", "r²SCAN single point in VASP, with Bader's charges by critic2 (60 atoms): 189 s on 16 vCPUs (AMD EPYC).", "single points in VASP (r²SCAN, HSE06), 2 runs (58 to 60 atoms): 561 to 1,616 s each on 16 vCPUs (AMD EPYC).", "single points of a free atom or molecule in VASP, in several spin states (r²SCAN, HSE06) (2 atoms): 154 s on 16 vCPUs (AMD EPYC)."]}